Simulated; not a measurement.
{"property": "capture of carriers at a defect's level", "host": "wurtzite AlN", "formula": "AlN", "space_group": "P6_3mc", "defect": "W on a site of Al", "symbol": "W_Al", "level": "(+2/+1)", "series": ["Capture at the levels of W_Al in wurtzite AlN", "Capture at the (+2/+1) level of W_Al in wurtzite AlN, alone and with a neighbouring defect", "Capture at the (+2/+1) level of defects on a site of Al in wurtzite AlN", "Capture at the (+2/+1) level of W on a cation's site, in several hosts"], "method": "Every value is calculated by DFT, and not measured, in our plane-wave PAW DFT code. Each is under its method's name: the screened hybrid HSE06; DD-r²SCAN, which is r²SCAN with a share of 1/ε∞ = 0.236 of unscreened exact exchange; the middle-range hybrid HISS; or plain r²SCAN, whose gap is too narrow. The cell has 160 sites, on r²SCAN's lattice, with one mean-value k-point and smooth cutoffs centred on 480 eV (HSE06 and HISS) and 510 eV (DD-r²SCAN and r²SCAN). Each charge's start came from a search of many sites, shapes and spins in r²SCAN and HSE06. HSE06 relaxed those starts. To find two states that a downhill path joins, one charge's structure is then given the other charge and relaxed. Each method relaxed both states at those spins, and followed each along the line through the minima, with closed shells kept unpolarised. Lower electronic states were searched for at both minima's structures, and not at the other points. The points take a looser SCF tolerance than the default, which moved a test's energy by under 0.2 meV. Where the carrier leaves its orbital on the defect, the difference of the two curves is extended as a straight line. Levels have Kumagai and Oba's correction (Phys. Rev. B 89, 195205), and count from that method's own band edges. The ions beyond the cell are added, as a second vibration that a point charge displaces, to the relaxation energies, Huang–Rhys factors, light, barriers and cross-sections. Cross-sections follow Alkauskas, Yan and Van de Walle (Phys. Rev. B 90, 075202), on each method's anharmonic curves. All take HSE06's electron–phonon coupling with the bands within 26 meV of the edge, uncorrected for the cell's charge, and a point charge's Sommerfeld factor at HSE06's harmonic mean mass. That analysis is by our own code. There is no spin–orbit coupling, dispersion term, vibrational entropy or narrowing of the gap by vibrations.", "lab_check": {"result": "This kind missed most of the marks that were set before it was compared with measurements. Only its levels passed. The figures are HSE06's, mostly for Si, Ge and GaN, and no gate oxide or silicon nitride was checked.", "levels": "Passed in HSE06 and DD-r²SCAN, and missed in the other two. 55 of 57 were found, and missed by 0.13 eV on average (10% of the gap), and by up to 0.67. DD-r²SCAN's missed by 0.13, HISS's by 0.18 and r²SCAN's by 0.28. Differences within a host missed by 0.14 eV, which is 90% of their mean size, though those over 0.2 eV had the right sign in 93% of pairs. The only three in oxides (Ga₂O₃ and ZnO) were all about 0.4 eV too shallow (34 to 71% of their depth). HSE06's gaps of GaN and AlN are 8% too narrow, and the other hybrids' 5 to 16% too wide. Oxides' gaps may be further off.", "relaxation_energies": "Missed. 20 were too large by 0.17 eV on average (53% of the measured mean), as an offset and not a factor, and the other hybrids' were larger still. In GaN about 0.07 eV of that comes from how the measured ones are defined. Changes within a host were good to 28%, and those over 0.1 eV had the right sign in 96% of pairs. Ten phonon energies were 37% too low, largely as they leave out the ions beyond the cell.", "light": "Missed. All 16 energies were too low, by 0.45 eV on average (17%; DD-r²SCAN's missed by 12% and HISS's by 11%) and by up to 1.3 in ZnO, though changes over 0.2 eV within a host all had the right sign. Ten widths in GaN were within 11% on average, but their order was unreliable.", "cross_sections": "Missed badly. 30 of 44 got a value. The 16 that release under three times their relaxation energy were off by a median factor of 10, and by up to 10⁵. The other 14 were off by a median factor of about 6,000, and by up to 10¹⁰ or more, nearly all too low, as were all 7 at attractive centres.", "barriers": "Missed. The cross-sections' own had a value for only 11, which missed by 0.02 eV on average, or as much as their size. Of the 16 classical barriers on the curves, 8 were under 0.1 eV, and the rest were 0.12 to 2.3 eV. So a high barrier or a small cross-section here doesn't show that the real capture is slow."}, "known_error": "A random sample, of 69 levels of 25 defects, was repeated in HSE06 in a cell about twice as large, at one k-point. In gaps over 2 eV the levels moved by 0.3% of the gap on average, the relaxation energies by 1.5% of their mean and the barriers by 5% of theirs. In narrower gaps those were 1.3%, 7% and 27%, the last mostly in a few cases. Cross-sections typically moved under twofold, but at worst by over 10⁵ (in Ge). By the later, fuller set of those repeats, about one in nine distances between the minima, and one in seven Huang–Rhys factors, moved by 10% or more. Searching 26 crossings in all coordinates changed their barriers by about 20% of their mean, and lowered 5 by over 0.1 eV. In a small cell, VASP's HSE06 repeated 172 sums of the two relaxation energies to 0.3% of their mean in the wider gaps, and to 0.5% in the narrower. In one more it ended in another electronic state, and was 55% higher. A barrier that rests on an extended curve is rough. Searching 47 defects again, with three times the random moves, found a state that was over 0.1 eV lower at 5 of their 154 stable charges (3%), all in oxides.", "definitions": "Q is the mass-weighted distance along the straight line from the higher charge's minimum (x = 0) to the lower's (x = 1). A charge's relaxation energy is its energy at the other's structure above its own minimum. Its phonon energy is from the cell's curvature along Q about that minimum, and its Huang–Rhys factor counts the phonons in its relaxation. A barrier on the curves is the least classical energy at which the two states meet, with the carrier at its band's edge. Tunnelling or a crossing off the line can make a real activation energy far lower, and a repulsive centre's field adds to it. Marcus's is (released − λ)²/4λ, for the mean relaxation energy λ, where the two are within twofold. A capture is inverted if it releases more than the final charge's relaxation energy. Light's energies are vertical ones, between the level and that band's edge. They're given where they lie in the gap and both charges keep the carrier on the defect, and don't show that it glows. A width is at half height, for a Gaussian. It takes one vibration along the line for all those in the cell, and so is narrower than they would give wherever soft and stiff ones both take part. A cross-section is for direct capture by many phonons alone, into one final structure, and is the coefficient over √(3kT/m), with the density-of-states mass. It leaves out capture through excited or hydrogen-like states, other vibrations, Auger capture and light, so a real one can be far larger. The carrier is taken to be in its band, though many oxides trap holes by themselves. A host's atom between the sites, with an empty site beside it, has sometimes just swung aside by about 1 Å, with its bonds whole. A small v is a vacancy.", "band_gap_eV": {"HSE06": 5.59, "DD-r²SCAN": 6.65, "HISS": 6.62, "r²SCAN": 4.91}, "level_above_valence_band_eV": {"HSE06": 2.27, "DD-r²SCAN": 2.63, "HISS": 2.6, "r²SCAN": 1.77}, "distance_between_the_minima_u½Å": {"HSE06": 1.68, "DD-r²SCAN": 1.43, "HISS": 1.63, "r²SCAN": 1.41}, "longest_move_of_an_atom_Å": {"HSE06": 0.1, "DD-r²SCAN": 0.09, "HISS": 0.1, "r²SCAN": 0.09}, "part_of_each_relaxation_energy_from_ions_beyond_the_cell_eV": 0.2, "states": [{"charge": 2, "net_spin_μB": 1, "structure_in_HSE06": "One W lies on a 4-fold site of Al, with 4 N at 1.90 to 1.96 Å.", "relaxation_energy_eV": {"HSE06": 0.8, "DD-r²SCAN": 0.83, "HISS": 0.87, "r²SCAN": 0.74}, "phonon_energy_meV": {"HSE06": 43, "DD-r²SCAN": 52, "HISS": 47, "r²SCAN": 49}, "Huang_Rhys_factor": {"HSE06": 16.0, "DD-r²SCAN": 14.0, "HISS": 16.0, "r²SCAN": 13.0}}, {"charge": 1, "net_spin_μB": 2, "structure_in_HSE06": "One W lies on a 4-fold site of Al, with 5 N at 1.97 to 2.73 Å.", "relaxation_energy_eV": {"HSE06": 0.79, "DD-r²SCAN": 0.83, "HISS": 0.87, "r²SCAN": 0.75}, "phonon_energy_meV": {"HSE06": 42, "DD-r²SCAN": 50, "HISS": 46, "r²SCAN": 48}, "Huang_Rhys_factor": {"HSE06": 16.0, "DD-r²SCAN": 14.0, "HISS": 16.0, "r²SCAN": 13.0}}], "electron_capture": {"reaction": "W_Al(+2) + e⁻ → W_Al(+1)", "centre": "attractive", "energy_released_eV": {"HSE06": 3.32, "DD-r²SCAN": 4.02, "HISS": 4.02, "r²SCAN": 3.14}, "barrier_on_the_curves_eV": {"HSE06": "over 2.5", "DD-r²SCAN": "over 2.5", "HISS": "over 2.5"}, "Marcus's_barrier_eV": {"HSE06": 2.0, "DD-r²SCAN": "over 2.5", "HISS": "over 2.5", "r²SCAN": 1.9}, "emitted_light_eV": {"HSE06": 2.53, "DD-r²SCAN": 3.19, "HISS": 3.15, "r²SCAN": 2.38}, "its_width_at_0_K_eV": {"HSE06": 0.51, "DD-r²SCAN": 0.55, "HISS": 0.54, "r²SCAN": 0.52}, "absorbed_light_that_frees_the_carrier_eV": {"HSE06": 4.12, "DD-r²SCAN": 4.84, "HISS": 4.89, "r²SCAN": 3.88}, "doubts_on_the_cross_section": "In HSE06 the capture releases over three times its relaxation energy, where one vibration gives far too little, and other routes usually take over. An attractive centre often captures much faster through its hydrogen-like states.", "direct_multiphonon_cross_section_at_300_K_cm²": {"HSE06": "under 1e-24", "DD-r²SCAN": "under 1e-24", "HISS": "under 1e-24", "r²SCAN": "under 1e-24"}, "in_HSE06": {"coupling_eV_per_u½Å": 0.0049, "coupling_taken_at": "W_Al(+2)", "Sommerfeld_factor_at_300_K": 22.0}}, "hole_capture": {"reaction": "W_Al(+1) + h⁺ → W_Al(+2)", "centre": "repulsive", "energy_released_eV": {"HSE06": 2.27, "DD-r²SCAN": 2.63, "HISS": 2.6, "r²SCAN": 1.77}, "barrier_rests_on_an_extended_curve_in": "HSE06, DD-r²SCAN, HISS and r²SCAN", "Marcus's_barrier_eV": {"HSE06": 0.68, "DD-r²SCAN": 0.98, "HISS": 0.86, "r²SCAN": 0.35}, "emitted_light_eV": {"HSE06": 1.47, "DD-r²SCAN": 1.81, "HISS": 1.73, "r²SCAN": 1.03}, "its_width_at_0_K_eV": {"HSE06": 0.5, "DD-r²SCAN": 0.53, "HISS": 0.53, "r²SCAN": 0.51}, "absorbed_light_that_frees_the_carrier_eV": {"HSE06": 3.06, "DD-r²SCAN": 3.46, "HISS": 3.47, "r²SCAN": 2.52}, "doubts_on_the_cross_section": "The coupling along the line is very weak, as it is where symmetry forbids it, so other vibrations, or a band just past the edge, may carry the capture.", "direct_multiphonon_cross_section_at_300_K_cm²": {"HSE06": "under 1e-24", "DD-r²SCAN": "under 1e-24", "HISS": "under 1e-24", "r²SCAN": 3.8e-24}, "in_HSE06": {"coupling_eV_per_u½Å": 0.0006, "coupling_taken_at": "W_Al(+2)", "Sommerfeld_factor_at_300_K": 0.0011}}, "agreement_between_methods": {"the_level_lies": {"in the gap's lower half": "HSE06, DD-r²SCAN, HISS and r²SCAN"}, "the_lower_barrier_on_the_curves_is": {"the hole's": "HSE06, DD-r²SCAN, HISS and r²SCAN"}, "the_electron's_capture_is": {"inverted": "HSE06, DD-r²SCAN, HISS and r²SCAN"}, "the_hole's_capture_is": {"inverted": "HSE06, DD-r²SCAN, HISS and r²SCAN"}, "range_of_λ_among_the_hybrids_as_percent_of_its_mean": 9}, "atoms_in_HSE06": {"orbital_that_takes_the_carrier": "By Löwdin's projections at x = 0.5 and one k-point, which can make like atoms differ, it has 67% on W1 (mostly d), 6% on N1 (mostly p) and 6% on N2 (mostly p), and 1% on the half of the atoms that is furthest from the defect.", "bonds_and_near_distances_that_change_most_Å_from_+2_to_+1": ["N5–W1 2.866 → 2.729", "N4–W1 1.964 → 2.084", "N1–W1 1.895 → 1.968", "N2–W1 1.900 → 1.970", "Al1–N1 1.990 → 1.921", "N2–Al2 1.967 → 1.903"], "columns": "atom | place at x = 0, in Å from the defect's middle | move to x = 1, in Å | moments at x = 0 and 1, in μB | Bader charges likewise", "nearest_atoms": ["W1 | 0.00 0.00 0.00 | 0.04 -0.02 -0.09 | 0.69 1.41 | 2.33 2.00", "N1 | -1.56 -0.98 -0.46 | -0.07 -0.01 -0.02 | 0.02 0.07 | -2.06 -2.18", "N2 | 0.08 1.84 -0.46 | -0.04 0.07 -0.02 | 0.03 0.07 | -2.07 -2.18", "N3 | 1.63 -0.93 -0.49 | 0.08 -0.05 0.01 | 0.06 0.07 | -2.10 -2.17", "N4 | 0.03 -0.01 1.96 | 0.01 0.00 0.03 | 0.05 0.08 | -2.10 -2.22", "N5 | 0.04 -0.02 -2.87 | 0.00 0.00 0.05 | 0.00 0.01 | -2.46 -2.45", "Al1 | -1.55 -0.94 -2.45 | -0.02 -0.01 0.05 | 0.01 0.02 | 2.48 2.48", "Al2 | -1.57 2.73 0.15 | 0.01 0.00 0.01 | 0.01 0.02 | 2.48 2.48"]}, "curves_in_HSE06": {"columns": "x | Q in u½Å | the cell's energy in eV above its own minimum, of W_Al(+2) | of W_Al(+1). Brackets mark a point that the curve leaves out, as one charge's electrons are changing their state there or before it, and a dash one that wasn't obtained.", "points": ["-1.93 | -3.25 | 2.608 | 5.111", "-1.44 | -2.41 | 1.409 | 3.535", "-0.96 | -1.61 | 0.610 | 2.283", "-0.47 | -0.80 | 0.146 | 1.297", "0.00 | 0.00 | 0.000 | 0.595", "0.25 | 0.42 | 0.039 | 0.334", "0.50 | 0.84 | 0.154 | 0.148", "0.75 | 1.26 | 0.343 | 0.037", "1.00 | 1.68 | 0.598 | 0.000", "1.49 | 2.50 | (1.186) | 0.139", "2.01 | 3.38 | – | 0.597", "2.55 | 4.29 | – | 1.397", "3.13 | 5.25 | – | 2.596"]}, "host_crystal": {"primitive_cell_Å": ["3.1071 0.0000 0.0000", "-1.5536 2.6908 0.0000", "0.0000 0.0000 4.9789"], "supercell_matrix": [[-4, 0, 0], [1, -2, 2], [2, 5, 0]], "nearest_image_Å": 12.4, "means_over_directions_in_r²SCAN": {"optical_permittivity": 4.24, "static_permittivity": 8.23, "mean_longitudinal_optical_phonon_meV": 113}, "masses_of_one_band_and_valley_in_HSE06": {"electron": {"density_of_states": 0.3, "harmonic_mean": 0.3}, "hole": {"density_of_states": 1.6, "harmonic_mean": 0.64}}}, "run_times": ["HSE06 relaxation and search for lower electronic states in our DFT code, 3 runs (160 atoms): 18 to 32 s each on one H100.", "HSE06 in our DFT code: both charges' relaxations, the points of both curves, and the searches for lower electronic states (160 atoms): 168 s on one H100.", "HSE06 relaxation of the perfect supercell, and band edges in the primitive cell, in our DFT code (160 atoms): 16 s on one H200.", "HSE06 electron–phonon couplings with the band edges in our DFT code (160 atoms): 67 s on one H100.", "DD-r²SCAN in our DFT code: both charges' relaxations, the points of both curves, and the searches for lower electronic states (160 atoms): 209 s on one H100.", "DD-r²SCAN relaxation of the perfect supercell, and band edges in the primitive cell, in our DFT code (160 atoms): 17 s on one H200.", "HISS in our DFT code: both charges' relaxations, the points of both curves, and the searches for lower electronic states (160 atoms): 245 s on one H100.", "HISS relaxation of the perfect supercell, and band edges in the primitive cell, in our DFT code (160 atoms): 34 s on one H200.", "r²SCAN in our DFT code: both charges' relaxations, the points of both curves, and the searches for lower electronic states (160 atoms): 641 s on 32 vCPUs (AMD EPYC 9755).", "r²SCAN relaxation of the perfect supercell, and band edges in the primitive cell, in our DFT code (160 atoms): 12 s on one H200."]}